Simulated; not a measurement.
{"formula": "Cs2S2O6", "space_group": "P6_3mc", "property": "surface energy and band edges", "of": {"face": "(1 0 -1 2)", "terminations": ["half a plane of O, with S at 0.26 Å beneath it as cut", "half a plane of O, with 2 O at 0.31 Å and 2 O at 0.94 Å beneath it as cut"]}, "method": {"name": "r²SCAN on a slab", "program": "dft"}, "notes": ["The cut leaves half of one plane on each side, and a face that ends in a whole plane can have very different values.", "The cut breaks 16.7 Cs–O (3.16 to 3.80 Å), 1.0 S–O (1.46 Å) and 1.0 S–S (2.15 Å) bonds per nm², for the two new faces together.", "The slab's two sides differ, so its energy and stress are their means, and any pair of numbers is in the order of the terminations.", "The slab is bare and stoichiometric. A learned potential (PET-OMat) chose its cut.", "The remaining notes are on the crystal's structure and ground state.", "The gap in r²SCAN is typically 20 to 30% too narrow, by our tests."], "caution": "Some of these results are doubtful; see the notes after them.", "structure": {"cell": {"a": 6.349, "c": 11.672}, "sites": [["Cs", "2a", 0, 0, 0], ["Cs", "2b", "1/3", "2/3", 0.2395], ["S", "2b", "1/3", "2/3", 0.7207], ["S", "2b", "1/3", "2/3", 0.9053], ["O", "6c", 0.2044, 0.7956, 0.6909], ["O", "6c", 0.4619, 0.5381, 0.9376]], "relaxed_in": "r²SCAN", "starting_structure": "a measured one from the Crystallography Open Database", "slab": {"atoms": 200, "thickness_A": 20.0, "surface_cell": {"a": 12.7, "b": 16.04, "gamma": 90.0}}}, "values": {"mean_surface_energy_J_per_m2": null, "ionisation_energy_eV": null, "electron_affinity_eV": null}, "ground_state": {"method": "r²SCAN", "program": "dft", "energy_above_hull_meV_per_atom": 18, "magnetic_order": "none"}, "notes_on_the_results": {"notes": ["Those differ slightly, which adds to the error of any difference between the runs, and can by itself fail a check.", "As cut, the slab has an electric field inside, from a polar cut or from charge that passes between its sides, and it wasn't relaxed. Another termination of this face needn't have one. Such a field tilts a slab's levels, and makes its energy depend on its thickness. So its figures are unreliable, and none is given as a value."], "on_the_method": {"known_error": "None applies, since it gives no value."}}, "run_times": {"this_property": ["The learned potential PET-OMat, first guess at the structure, which DFT may not use (20 atoms): 15 s on 4 vCPUs (AMD EPYC).", "The learned potential PET-OMat, screening and relaxations of candidate slabs, 5 runs (at most 128 atoms): from 1.8 min (1 face) to 15 min (12 faces) on 16 vCPUs (AMD EPYC), summing to 32 min.", "r²SCAN relaxation in a fixed cell, 6 runs (cell with vacuum): from 37 s (40 atoms, 6 k-points, 7 steps) to 1.8 min (120 atoms, 4 k-points, 6 steps) on 16 vCPUs (AMD EPYC), summing to 5.8 min.", "r²SCAN single point, 22 runs: from 10 s (40 atoms, 24 k-points) to 10 min (200 atoms, 20 k-points, cell with vacuum) on 16 vCPUs (AMD EPYC), summing to 44 min.", "r²SCAN single point, 8 runs: from 8 s (20 atoms, 48 k-points) to 59 s (40 atoms, 20 k-points) on 4 vCPUs, summing to 3.5 min.", "r²SCAN single point (200 atoms, 25 k-points, cell with vacuum): 8.9 min on 32 vCPUs (AMD EPYC).", "r²SCAN single point with band energies, 3 runs (cell with vacuum): from 55 s (60 atoms, 8 k-points, bands at 14 k-points) to 2.8 min (120 atoms, 4 k-points, bands at 12 k-points) on 16 vCPUs (AMD EPYC), summing to 4.8 min.", "r²SCAN single point with band energies, 2 runs (20 atoms, bands at 1 k-point): 10 s (18 k-points) and 10 s (32 k-points) on 4 vCPUs (AMD EPYC).", "HSE06 single point (20 atoms, 18 k-points): 11 s on 16 vCPUs (AMD EPYC).", "HSE06 single point, 3 runs (4 k-points, cell with vacuum): from 40 s (40 atoms) to 4.0 min (80 atoms) on 16 vCPUs (AMD EPYC), summing to 5.5 min.", "r²SCAN single point (40 atoms, 16 k-points, cell with vacuum): 1.7 min on 4 vCPUs (Intel Xeon).", "r²SCAN single point (40 atoms, 81 k-points, cell with vacuum): 53 s on 16 vCPUs (AMD EPYC).", "Together these used 30 vCPU-hours.", "These runs were for 9 cuts of its faces together."]}}